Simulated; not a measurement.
{"formula": "Rb2AuO2", "space_group": "I4/mmm", "property": "magnetic ground state among collinear orders", "method": {"name": "r²SCAN+rVV10", "program": "dft", "known_error": "On insulators without a U in our tests, it told rightly whether a magnet has a net moment or is an antiferromagnet in 124 of 135, missed measured ordered moments by 0.4 μB on average, and gave an order to 9 of 22 that really have none. Its competing phases and elements may have used any of our builds. Put on one zero, their energies agreed within 0.13 meV per atom in nine of ten, but about one magnetic run in fifty ended in another state."}, "notes": ["The moments are spins alone, and a site's is that within a sphere whose radius is about 0.4 of its atom's shortest bond.", "The values with spin–orbit coupling rest on a further run, with no atom moved and the spins started along c. All the others leave it out.", "Where the moments lie on non-metals, the gap in r²SCAN+rVV10 can be far narrower than a hybrid functional's."], "caution": "Some of these results are doubtful; see the notes after them.", "values": {"magnetic_order": "antiferromagnetic", "kind_of_order_is_decided_in_this_method": true, "net_moment_μB_per_formula_unit": 0.0, "site_moments_μB": {"Au": [0.22, -0.22], "O": [0.32, -0.32]}, "with_spin_orbit": {"sizes_of_spin_moments_μB": {"Au": 0.23, "O": 0.31}}, "without_it_on_the_same_k_points": {"sizes_of_spin_moments_μB": {"Au": 0.22, "O": 0.32}}, "list_of_orders": [{"order": "the ground state's order (spins opposed in half of the Au–Au pairs at 4.07 Å and half at 7.46 Å)", "energy_meV_per_magnetic_atom": -18.1}, {"order": "spins opposed in none of the Au–Au pairs at 4.07 Å and all at 7.46 Å", "energy_meV_per_magnetic_atom": 0.0}, {"order": "parallel spins", "energy_meV_per_magnetic_atom": 0}, {"order": "spins opposed in all of the Au–Au pairs at 4.07 Å and half at 7.46 Å", "energy_meV_per_magnetic_atom": 2.8}]}, "structure": {"cell": {"a": 4.106, "c": 13.684}, "sites": [["Rb", "4e", 0, 0, 0.3451], ["Au", "2a", 0, 0, 0], ["O", "4e", 0, 0, 0.14]], "relaxed_in": "r²SCAN+rVV10", "starting_structure": "a calculated one from the Alexandria database"}, "ground_state": {"method": "r²SCAN+rVV10", "program": "dft", "energy_above_hull_meV_per_atom": 37}, "notes_on_the_results": {"notes": ["By their coarse meshes of k-points, the list's energies can be several meV off.", "Spins are opposed in half of the Au–Au pairs at 4.11 Å and in all at 5.81 Å. The spins form alternating (101) layers, 3.9 Å apart.", "This is the lowest state found from nine collinear starts. The list's distances and energies, per Au, are from rougher runs with fewer k-points, on the structure to which parallel spins first relaxed. With the two compared states relaxed and with the full k-points, this state lies 2.6 meV per Au below parallel spins. The list leaves out the state without moments, which lies at +185. In the list, the states at 0.0, 0 and +2.8 are metals.", "The starting structure's symmetry leaves electrons in a partly filled degenerate level, which this order's lower symmetry splits. Parallel spins weren't found with the same distortion, so the small difference between the two may hold more than a coupling of the spins.", "In its magnetic order, a distortion strains the crystal by up to 2.3%, which is averaged out in the structure that is given."]}}